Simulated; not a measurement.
{"formula": "BaCoF5", "space_group": "C2/m", "property": "relaxed structure and formation energy", "method": {"name": "r²SCAN+U (U = 2.3 eV on Co)", "program": "dft", "known_error": "On oxides and halides with a U in our tests, it missed measured formation enthalpies by 0.03 eV per atom and volumes by 1% on average. Its competing phases and elements may have used any of our builds. Put on one zero, their energies agreed within 0.13 meV per atom in nine of ten, but about one magnetic run in fifty ended in another state."}, "notes": ["The hull is built from a list of measured and predicted phases of these elements, in the same method. Most of those were relaxed by a learned potential and then loosely by DFT, which in a few left the potential's cell as it was.", "The energies of the metals with a U, and of O₂, F₂ and Cl₂, each have a shift that is fitted to measured formation enthalpies.", "In our tests on fluorides of Cr and Co, the method favoured the metal's higher valence by about 0.2 eV per metal atom, which bears on the energy above the hull.", "A label such as F1 counts that element's sites, in the structure's order.", "The formation energy is relative to bcc Ba, Co's fitted energy and F₂'s fitted energy.", "Its gap is called direct or indirect in the zone of the magnetic cell, which is twice as large as the crystal's primitive cell and folds its bands.", "In our tests on five chlorides and bromides, the gap in r²SCAN with a U was up to 1.5 eV too narrow. We have tested no fluoride, whose gap may be several eV too narrow.", "r²SCAN+U can choose the wrong magnetic order, or give one to a crystal that really has none.", "With a U, an order of the d orbitals can distort a crystal far more than it really does."], "caution": "Some of these results are doubtful; see the notes after them.", "structure": {"cell": {"a": 8.624, "b": 4.048, "c": 5.867, "beta": 109.99}, "sites": [["Ba", "2a", 0, 0, 0], ["Co", "2d", 0, 0.5, 0.5], ["F", "2c", 0, 0, 0.5], ["F", "4i", 0.3388, 0, 0.1737], ["F", "4i", 0.3549, 0, 0.666]], "relaxed_in": "r²SCAN+U (U = 2.3 eV on Co)", "before_relaxation": {"source": "a calculated one from the Alexandria database", "space_group": "C2/c", "cell": {"a": 9.228, "b": 5.728, "c": 8.747, "beta": 116.69}, "sites": [["Ba", "4e", 0, 0.5004, 0.25], ["Co", "4a", 0, 0, 0], ["F", "4e", 0, 0.0133, 0.25], ["F", "8f", 0.1217, 0.2706, 0.0532], ["F", "8f", 0.178, 0.1846, 0.5979]]}}, "values": {"formation_energy_eV_per_atom": -3.059, "energy_above_hull_meV_per_atom": 36, "band_gap_eV": 2.42, "gap_is_direct": true, "least_direct_gap_eV": 2.42, "density_g_per_cm3": 5.03, "volume_Å3_per_atom": 13.75, "magnetic_order": "antiferromagnetic", "kind_of_order_is_decided_in_this_method": true, "net_moment_μB_per_formula_unit": 0.0, "dimensions_of_bonding": 3, "is_polar": false, "nearest_neighbours_Å": {"Co–F": 1.83, "Ba–F": 2.75}, "neighbours": {"Ba": "12 F at 2.75 to 2.93 Å [BaF₁₂ cuboctahedron]", "Co": "6 F (2 at 1.83, 2 at 1.94 and 2 at 2.02 Å) [CoF₆ octahedron, uneven bonds, angles 82 to 98°]", "F1": "2 Co at 2.02 Å (180° apart) and 2 Ba at 2.93 Å", "F2": "1 Co at 1.94 Å and 3 Ba (1 at 2.75 and 2 at 2.83 Å)", "F3": "1 Co at 1.83 Å and 2 Ba at 2.80 Å"}, "shortest_distances_of_other_pairs_Å": {"Ba–Co": 3.56}, "lowest_mixture_of_other_formulas": [{"formula": "CoF3", "space_group": "C2/c", "share_of_atoms": 0.571, "formation_energy_eV_per_atom": -2.131}, {"formula": "BaF2", "space_group": "Fm-3m", "share_of_atoms": 0.429, "formation_energy_eV_per_atom": -4.197, "structure_is_from": "the Materials Project"}], "energy_above_that_mixture_meV_per_atom": -43}, "notes_on_the_results": {"notes": ["DFT reaches this structure both by itself and after a learned potential has taken the relaxation's first steps. No distortion of lower symmetry was looked for, except any that an order of spins or orbitals brings, so the crystal may be unstable against one.", "The crystal's relaxation began in space group C2/c with 14 atoms in the primitive cell, and ended within 0.03 Å of the higher symmetry of space group C2/m.", "Through its 12 F, Ba shares faces with 2 Ba and 4 Co, edges with 4 Ba, and corners with 2 Ba and 2 Co. Through its 6 F, Co shares faces with 4 Ba, and corners with 2 Ba and 2 Co (Co–F–Co 180°).", "The crystal lies 36 meV per atom above another structure of this formula, one built by analogy with a form of BaMnF₅, in space group P2_12_12_1. That structure has a formation energy of −3.095 eV per atom and 14.0 Å³ per atom, and is listed with 28 atoms in its primitive cell. On its own mesh of k-points, that structure's gap is 2.7 eV in r²SCAN+U (a full calculation may find another magnetic order, and a gap that differs by about 1 eV).", "Occupations of the d shells' natural orbitals, out of 1 for each spin, with U = 2.3 eV on Co: Co, majority 1.00 × 3, 0.99 × 2 and minority 1.00, 0.32, 0.18, 0.12, 0.11.", "The electrons with a U may settle in several states, and this is the lowest that a search found in this cell. The orbitals with a U have less symmetry than the starting structure, and the atoms were free to follow."]}, "run_times": {"relaxation_and_ground_state": ["The learned potential PET-OMat, first guess at the structure, which DFT may not use (14 atoms): 9 s on 4 vCPUs (AMD EPYC).", "r²SCAN+U single point, 15 runs (14 atoms): from 8 s (48 k-points, light settings) to 32 s (48 k-points, spin-polarised) on 4 vCPUs (AMD EPYC), summing to 5.0 min.", "r²SCAN+U single point, 45 runs (spin-polarised): from 7 s (14 atoms, 60 k-points, light settings) to 69 s (28 atoms, 112 k-points) on 16 vCPUs, summing to 13 min.", "r²SCAN+U search for the lowest filling of the orbitals, 5 runs (spin-polarised, light settings): from 37 s (14 atoms, 12 k-points) to 3.6 min (28 atoms, 8 k-points) on 4 vCPUs (AMD EPYC), summing to 9.6 min.", "r²SCAN+U relaxation, 17 runs: from 10 s (14 atoms, 60 k-points, 5 steps) to 3.6 min (28 atoms, 112 k-points, spin-polarised, 18 steps) on 16 vCPUs, summing to 11 min.", "r²SCAN+U single point with band energies, 2 runs (14 atoms, 240 k-points, spin-polarised): 27 s (bands at 75 k-points) and 29 s (bands at 200 k-points) on 16 vCPUs (AMD EPYC).", "Together these used 7.8 vCPU-hours."]}}